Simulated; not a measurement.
{"formula": "K5Na3Mo4O16", "space_group": "P1", "property": "point defect", "of": {"defect": "Na vacancy", "site": ["Na", "1a", 0.3369, 0.6683, 0.6787]}, "method": {"name": "HSE06 supercell at one k-point, with the atoms held where r²SCAN left them after a search in PBEsol, and corrected for its size", "program": "VASP 6.6.1, with our DFT code for the band gap and the permittivities, and pydefect 0.10.1 for the correction", "known_error": "This sort of defect wasn't checked systematically, but donors' levels deeper than 0.1 eV were 0.3 eV from measured ones on average, and anion vacancies' 0.5 eV; it binds localised holes less deeply than our study in r²SCAN, by up to 2 eV in the widest gaps."}, "notes": ["Only the nearest neighbours are listed, so longer bonds may be left out.", "In such a compound of Mo, HSE06's gap may be too wide as well as too narrow, and the levels' depths err with it.", "The remaining notes are on the crystal's structure and ground state.", "In a wide-gap oxide of Ti, V, Nb, Ta, Mo or W, the gap in r²SCAN is typically 0 to 15% below the measured edge of absorption, by our tests."], "caution": "Some of these results are doubtful; see the notes after them.", "values": {"host_band_gap_eV": 5.88, "stable_charges": [1, -1], "transition_levels": [{"charges": "+1/-1", "above_valence_band_eV": 1.53, "below_conduction_band_eV": 4.35}]}, "structure": {"cell": {"a": 5.924, "b": 5.942, "c": 15.027, "alpha": 90.99, "beta": 89.56, "gamma": 119.13}, "sites": [["K", "1a", 0, 0, 0], ["K", "1a", 0.092, 0.0808, 0.4989], ["K", "1a", 0.4081, 0.7124, 0.1714], ["K", "1a", 0.6388, 0.3052, 0.8316], ["K", "1a", 0.7844, 0.4251, 0.3357], ["Na", "1a", 0.3369, 0.6683, 0.6787], ["Na", "1a", 0.705, 0.3585, 0.082], ["Na", "1a", 0.725, 0.3771, 0.5894], ["Mo", "1a", 0.0089, 1.0139, 0.7227], ["Mo", "1a", 0.0715, 0.0484, 0.2226], ["Mo", "1a", 0.3383, 0.6676, 0.9411], ["Mo", "1a", 0.4262, 0.7346, 0.4535], ["O", "1a", 0.0015, 0.5327, 0.9578], ["O", "1a", 0.0516, 0.1085, 0.8353], ["O", "1a", 0.1559, 0.5929, 0.5263], ["O", "1a", 0.3021, 0.225, 0.6675], ["O", "1a", 0.3169, 0.6342, 0.3435], ["O", "1a", 0.4117, 0.202, 0.2104], ["O", "1a", 0.4311, 0.7103, 0.8283], ["O", "1a", 0.4519, 0.4808, 0.9964], ["O", "1a", 0.4876, 0.973, -0.0041], ["O", "1a", 0.5732, 0.0733, 0.4673], ["O", "1a", 0.6389, 0.6221, 0.4865], ["O", "1a", 0.7585, 0.0526, 0.6735], ["O", "1a", 0.9464, 0.6915, 0.7081], ["O", "1a", 0.9367, 0.7466, 0.1657], ["O", "1a", 0.9529, 0.2314, 0.1678], ["O", "1a", 0.9652, 0.994, 0.3335]], "relaxed_in": "r²SCAN", "starting_structure": "a calculated one from the Materials Project"}, "ground_state": {"method": "r²SCAN", "program": "our DFT code", "energy_above_hull_meV_per_atom": 6, "magnetic_order": "none"}, "notes_on_the_results": {"notes": ["Charges from +1 to −1 were calculated, in a supercell of 84 atoms whose images lie 10.2 Å apart. There, at one mean-value k-point, away from Γ, VASP relaxed ten defect structures with PBEsol, and then, with r²SCAN, the best at each charge that the defect held. A relaxation stops, often at its first step in the second functional, once it is predicted to gain under 4 meV more in the first or 8 meV in the second, and that gain is counted. One that runs out of steps may have up to 50 meV left. The size correction (after Kumagai and Oba) uses a static permittivity of 6.0 to 8.2 by axis. Of three sites it is on the one that is lowest at a charge of −1, by 0.15 and 0.16 eV in PBEsol. Its other charges were started only there, and on another site its levels may differ.", "VASP then ran HSE06 on three of the defect's structures and on the perfect cell, with the atoms held. Those are the states that were stable in r²SCAN or might become so, and the hybrid hasn't tested any other charge. The valence-band top is the perfect cell's highest level, moved by r²SCAN's step from its k-point to the true top, and the gap of 5.9 eV is HSE06's by our DFT code.", "As the Fermi level rises through the gap, the defect's charge goes from +1 to −1. (+1/−1) lies 1.53 eV above the valence-band top and 4.35 eV below the conduction-band bottom. It takes more than one electron at once (negative U), and there the charge 0 lies 0.29 eV higher.", "Counting from the valence-band top, the study from r²SCAN's energies, in the same gap, has (+1/0) unsettled at 1.06 eV; (0/−1) at 1.77 eV. That study's energy at a charge of 0 isn't plain r²SCAN's, whose self-interaction tends to spread a carrier. The trapped hole's energy is taken from its orbital, as calculated in the same structure without that carrier.", "At a charge of −1, its 5 nearest O (at first 2.30 to 2.54 Å away) move by 0.2 to 0.5 Å outwards. At a charge of +1, one O atom nearby moves 1.6 Å, and then has 1 O at 1.48 Å, while 2 other O atoms move 0.8 to 1.3 Å towards the site.", "At a charge of +1, HSE06 leaves a force of 1.4 eV/Å, net of any in the perfect cell, on an atom, so that state might gain up to some tenths of an eV by relaxing. With self-interaction taken out, the study in r²SCAN traps a hole 1.77 eV from the valence-band top, at a charge of 0. Methods can differ by half an eV or more on such a carrier, even on one structure.", "The remaining notes are on the crystal's structure and ground state.", "The crystal's relaxation moved far from the starting structure."]}, "run_times": {"this_property": ["Our DFT code, r²SCAN single point (28 atoms, 24 k-points): 16 s on 16 vCPUs (Intel Xeon).", "Our DFT code, HSE06 single point with band energies (28 atoms, 12 k-points, bands at 3 k-points): 3.5 min on 16 vCPUs (Intel Xeon).", "Our DFT code, r²SCAN single point with band energies (28 atoms, 50 k-points, bands at 4 k-points): 12 s on 16 vCPUs (AMD EPYC).", "Our DFT code, r²SCAN DFPT Γ-point phonons, permittivity and Born charges with their ground state (28 atoms, 24 k-points, further k-points of its own for the field's response): 89 s on 16 vCPUs (AMD EPYC).", "pydefect, finite-size charge corrections, 20 runs: 2 to 5 s each on 4 vCPUs, summing to 53 s.", "Its runs, timed or not, include those on the perfect crystal, and the semilocal search for the defect's structures."]}}